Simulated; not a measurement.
{"formula": "HoCrB4", "space_group": "Pbam", "property": "altermagnetism and spin splitting", "method": {"name": "r²SCAN", "program": "our DFT code", "known_error": "Its classing of a given order agreed with a second analysis for all 137 antiferromagnets in our tests, so it is as sure as the calculated order and structure."}, "notes": ["In the calculated order, spins are opposed in all of the Cr–Cr pairs at 2.42 Å and in none at 3.44 Å. The real crystal's pattern can be another.", "The class leaves out the moments of the 4f electrons that are held in the core, and so holds only while those have no order of their own.", "The remaining notes are on the crystal's structure and ground state.", "Ho is calculated as trivalent, with its 4f electrons held in the core, so their moment and levels are left out. Its PAW file is pslibrary's, regenerated with an added f projector that was set by agreement with VASP.", "r²SCAN can give a metal moments that are too large, or that the real one lacks, and can choose the wrong order."], "values": {"is_altermagnet_without_4f_moments": false, "largest_spin_moment_within_a_sphere_without_4f_moments_μB": 1.62, "best_other_order_less_best_altermagnet_meV_per_magnetic_atom": -198}, "structure": {"cell": {"a": 5.92, "b": 11.447, "c": 3.439}, "sites": [["Ho", "4g", 0.1243, 0.1513, 0], ["Cr", "4g", 0.1265, 0.4172, 0], ["B", "4h", 0.0249, 0.6914, 0.5], ["B", "4h", 0.1134, 0.5467, 0.5], ["B", "4h", 0.1371, 0.9678, 0.5], ["B", "4h", 0.2171, 0.8153, 0.5]], "relaxed_in": "r²SCAN", "starting_structure": "a calculated one from the Materials Project"}, "ground_state": {"method": "r²SCAN", "program": "our DFT code", "energy_above_hull_meV_per_atom": 0, "magnetic_order_without_4f_moments": "antiferromagnetic"}, "notes_on_the_results": {"notes": ["It isn't an altermagnet, since an inversion takes one spin's atoms to the other's, which makes the two spins' bands the same at every k-point. Of the orders that were searched, the best altermagnet lies 198 meV per Cr higher. That compares the best order of each sort on the structure and k-points of the search's rougher runs, and so leaves out what each gains by relaxing."]}}